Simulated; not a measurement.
{"formula": "ZrRh4Sn6", "space_group": "I-42m", "property": "electric field gradients and quadrupole couplings", "method": {"name": "r²SCAN", "program": "dft", "known_error": "In our tests on 74 crystals, 83 quadrupole couplings of various elements lay typically 10% from the measured ones, and within 25% four times in five, though small ones can be far off."}, "notes": ["The gradients are for atoms at rest. Vzz is the tensor's principal value of largest size. A coupling is the size of eQVzz/h, for the isotope's tabulated quadrupole moment Q (Stone, IAEA, INDC(NDS)-0833, 2021). A site's number counts its element's sites in the structure's order.", "Spin–orbit coupling is left out, which can move the gradients at and beside Sn. In our tests it moved some heavy elements' by next to nothing, and Bi's in Bi₂Se₃ by over half."], "caution": "Some of these results are doubtful; see the notes after them.", "values": {"sites": {"Zr": {"Vzz_1e21_V_per_m2": 3.66, "asymmetry": 0.0, "Vzz_axis": "along c", "isotope": "91Zr", "quadrupole_coupling_size_MHz": 15.6, "highest_NQR_line_MHz": 4.68}, "Rh": {"Vzz_1e21_V_per_m2": -2.97, "asymmetry": 0.75}, "Sn1": {"Vzz_1e21_V_per_m2": 32.6, "asymmetry": 0.37}, "Sn2": {"Vzz_1e21_V_per_m2": -21.6, "asymmetry": 0.24}}}, "structure": {"cell": {"a": 6.886, "c": 9.62}, "sites": [["Zr", "2a", 0, 0, 0], ["Rh", "8i", 0.1917, 0.1917, 0.4286], ["Sn", "4c", 0, 0.5, 0], ["Sn", "8i", 0.1545, 0.1545, 0.7109]], "relaxed_in": "r²SCAN", "starting_structure": "a calculated one from the Alexandria database"}, "ground_state": {"method": "r²SCAN", "program": "dft", "energy_above_hull_meV_per_atom": 93, "magnetic_order": "none"}, "notes_on_the_results": {"notes": ["At Rh, Sn1 and Sn2, a coarser mesh of k-points may change the gradient by up to a quarter, or by 0.04 × 10²¹ V/m² where it is small."]}, "run_times": {"this_property": ["r²SCAN single point with electric field gradients (11 atoms, 10×10×10 k-mesh): 16 s on 16 vCPUs (AMD EPYC).", "r²SCAN single point with electric field gradients (11 atoms, 384 k-points): 45 s on 4 vCPUs (Intel Xeon).", "Together these used 7.3 vCPU-minutes."]}}